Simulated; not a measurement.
{"molecule": "TiF(NH3)", "what": "How amminefluorotitanium ionises, takes up an electron and breaks into ions, in the gas", "formula": "H3FNTi", "ligands": {"NH3": "ammine"}, "about": "Each species is calculated as one molecule in vacuum, in its lowest form found. Molecules are chosen to fill series, and some have never been made.", "series": ["The ions of MF(NH3), in the gas", "The ions of TiFₙ(NH3), in the gas", "Ions by the loss of F from MF(NH3), in the gas", "Ions by the loss of F from TiFₙ(NH3), in the gas", "Ions by the loss of NH3 from MF(NH3), in the gas", "Ions by the loss of NH3 from TiFₙ(NH3), in the gas"], "method": {"program": "PySCF 2.15.1, with density fitting. Our own code converges most of its orbitals, by direct minimisation, moves the atoms, and does some of its sums in a faster order.", "structures": "Relaxed in ωB97X-D3(BJ) and def2-TZVP (def2-SVP on C and H past 12 atoms), with core potentials beyond Kr, and with diffuse s and p functions for an anion. Differences of its forces gave the harmonic vibrations. Hirshfeld's charges and spins rest on spherical, spin-restricted Hartree–Fock atoms in their ground configurations, with fractional fillings.", "search": "A neutral's shapes, conformers and spins were searched with the learned potential OrbMol-v2, and then with DFT. Each ion was relaxed in its likely spins, first in def2-SVP, from the neutral's structure, from forms that the potential proposed and, with up to 8 atoms, from stretched and bent ones. It's the lowest form that any start reached, even if its bonds changed. Other isomers weren't searched for, and may lie lower. For TiF(NH3)⁻, a low form with other bonds that the search had passed over was then tried in ωB97M-V. Whatever its spin, such a further form is given only if, with the shared terms, it's over 0.05 eV below the first in ωB97M-V, and below it in another functional too.", "energies": "Differences of single points on those structures, with all electrons and scalar relativity (X2C), in x2c-TZVPPall with diffuse s, p and d functions (on H, x2c-TZVPall with a diffuse s). Each electronic state is the lowest found in ωB97X-D3(BJ), and the other methods start from it. Open shells are unrestricted, and so is a singlet where that was found to lower it. The main method is ωB97M-V, whose VV10 term is added after convergence, and B2GP-PLYP is a double hybrid. Each species has the spin that is lowest in ωB97M-V, unless all three other functionals put another lower. PBE0, and r²SCAN more so, tend to spread a hole or an extra electron too widely, which makes such ions too stable. An anion counts only if it holds its electron, in ωB97M-V and at its own structure, since the energy of one that doesn't depends on the basis.", "CCSD(T)": "On BHandHLYP's determinant of the same state, in x2c-QZVPPall with diffuse s to f functions (on H, x2c-TZVPPall with diffuse s and p). The empty orbitals are cut to the natural ones with fillings over about 10⁻⁴, and MP2 adds the rest. The valence is correlated, with the outer core of groups 1 to 12 and the filled d shell of groups 13 and 14. It isn't extrapolated to a complete basis.", "shared_terms": "Every method's value includes the same spin–orbit shift, from two-component X2C with Boettger's screening, in a split-valence basis, with 30% exact and 70% non-collinear Slater exchange, whose spin part is scaled where a transition metal's spin would otherwise change. In tests that scaling itself lowered a state by up to 0.14 eV (2% of an ionisation energy), and which states had it isn't recorded. The shift can also miss much of a degenerate level's lowering, which matters most in small radicals of heavy metals. Adiabatic values and thresholds are for 0 K, with the same unscaled zero-point energies. Vertical ones have none. An affinity is positive where the anion lies below the neutral.", "neutrals_whose_search_was_refined_in_PBE0-D3(BJ)_in_dft": ["TiF", "NH3"]}, "checks_against_measurements": ["On 24 measured vertical ionisation energies of transition metals' compounds (d⁰ and d¹⁰ halides and oxides, metallocenes and two carbonyls), ωB97M-V is off by a mean of 0.22 eV (2.3%), which passes the limit of 5% that was set beforehand, as do its trends. It had no case like this one, so this counts as unchecked.", "On 23 measured adiabatic ionisation energies of transition metals' compounds (small oxides, carbonyls, Cp compounds and three monofluorides), ωB97M-V is off by a mean of 0.22 eV (2.9%), which passes the limit of 5% that was set beforehand, as do its trends. It had no case like this one, so this counts as unchecked.", "On 36 measured adiabatic electron affinities of transition metals' compounds (mostly oxides and carbonyls, with only two halides), ωB97M-V is off by a mean of 0.20 eV (9.8%), which passes the limit of 12% that was set beforehand, as do its trends. It had no case like this one, so this counts as unchecked.", "On 14 measured vertical detachment energies (two thirds of them of metal halides' closed-shell anions), ωB97M-V is off by a mean of 0.13 eV (2.7%), but that is too few to judge. It gave no value for 1 more. Its mean signed error is -2.0%, and its largest is 0.22 eV. Its differences between related molecules are 17% off, and 5 of the 5 that are clearly not zero have the right sign. The other methods' mean errors are PBE0-D3(BJ) 11.1% on 14, r²SCAN-D4 15.0% on 14, B2GP-PLYP-D3(BJ) 5.4% on 14, CCSD(T) 1.2% on 14.", "On 16 measured thresholds of dissociative ionisation (of halomethanes, three hydrides and three carbonyls), ωB97M-V is off by a mean of 0.25 eV (2.1%), which passes the limit of 3% that was set beforehand, as do its trends. It had no case like this one, so this counts as unchecked.", "Vertical affinities and the other thresholds have no check of their own."], "check_of_the_search": "120 of these molecules, of up to 25 atoms, were drawn at random and calculated again from other starts, with twice the search. Of 63 main-group ones, 59 kept their ionisation energies and adiabatic affinity within 0.05 eV (about 0.5% of an ionisation energy), and in 1 a value changed by over 0.2 eV or only one search found the ion. Of 57 with a transition metal, 54 kept their ionisation energies and adiabatic affinity within 0.05 eV (about 0.5% of an ionisation energy), and in none a value changed by over 0.2 eV or only one search found the ion.", "check_in_a_second_code": "Psi4 1.11 repeated ωB97M-V's single points for 56 small molecules drawn at random, from its own first guess and with no search for the electronic state. Of 99 adiabatic ionisation energies and affinities, 88 agree within 0.02 eV (about 0.2% of an ionisation energy, or 1% of an affinity), and 9 differ by over 0.1 eV. In 8 of those Psi4's total energies are the higher, as they would be if it stopped in a higher state. The median difference is 0.3 meV. ", "doubts": ["Some of these results are doubtful; see the notes after them."], "ionisation": {"vertical_ionisation_energy": {"eV": {"ωB97M-V": 5.71, "PBE0-D3(BJ)": 5.99, "r²SCAN-D4": 6.11, "B2GP-PLYP-D3(BJ)": 5.8, "CCSD(T)": 5.82}, "agreement": "They agree on its sign, and span 0.40 eV (7% of ωB97M-V's).", "of_which_eV": {"spin–orbit": 0.0}}, "adiabatic_ionisation_energy": {"eV": {"ωB97M-V": 5.61, "PBE0-D3(BJ)": 5.84, "r²SCAN-D4": 5.98, "B2GP-PLYP-D3(BJ)": 5.71, "CCSD(T)": 5.7}, "agreement": "They agree on its sign, and span 0.37 eV (7% of ωB97M-V's).", "of_which_eV": {"zero-point": 0.04, "spin–orbit": 0.0}}, "the_ion's_relaxation_from_the_neutral's_structure_in_ωB97M-V_eV": -0.14, "the_orbital_that_is_emptied_in_ωB97M-V": {"percent_on": {"Ti 4s": 62, "Ti 3d": 31}, "rms_radius_Å": 2.0, "without_that_electron_it_is_a": "triplet"}}, "attachment": {"vertical_electron_affinity": {"eV": {"ωB97M-V": 0.5, "PBE0-D3(BJ)": 0.47, "r²SCAN-D4": 0.44, "CCSD(T)": 0.62}, "of_which_eV": {"spin–orbit": 0.0}}, "anion's_vertical_detachment_energy": {"eV": {"ωB97M-V": 0.53, "PBE0-D3(BJ)": 0.5, "r²SCAN-D4": 0.47, "CCSD(T)": 0.66}, "of_which_eV": {"spin–orbit": 0.0}}, "the_extra_electron's_orbital_in_the_relaxed_anion_in_ωB97M-V": {"percent_on": {"Ti 4s": 46, "H 1s": 8, "Ti 3d": 8, "N 2s": 5, "beyond the free atoms' filled and partly filled shells": 33}, "rms_radius_Å": 3.4, "without_that_electron_it_is_a": "quartet"}}, "breaking": {"a_threshold_is": "The least energy that an electron has to bring, for two parts at rest in their lowest forms. An ion can appear later than that, since no barrier or rate of breaking is calculated, and attachment happens only at the molecule's resonances, which aren't calculated either. A negative threshold means that the step gives out energy. To break a bond into neutrals or an ion pair, an electron usually has to excite the molecule first, which can take several eV more than the energy given. Only the breaks that are listed were calculated, and another, such as one within a ligand or the loss of H2 or HX, may need less.", "breaks": [{"parts": [{"species": "Ti(NH3)", "name": "amminetitanium", "spins": {"Ti(NH3)": "triplet", "Ti(NH3)⁺": "quartet"}, "in_ωB97M-V_eV": {"adiabatic ionisation energy": 5.27}, "notes": ["The lowest form found of Ti(NH3)⁻ doesn't hold its electron in ωB97M-V."]}, {"species": "F", "name": "fluorine atom", "spins": {"F": "doublet", "F⁺": "triplet", "F⁻": "singlet"}, "in_ωB97M-V_eV": {"adiabatic ionisation energy": 17.43, "adiabatic electron affinity": 3.34}}], "thresholds": [{"bond dissociation energy at 0 K": "TiF(NH3) → Ti(NH3) + F", "eV": {"ωB97M-V": 5.99, "PBE0-D3(BJ)": 6.24, "r²SCAN-D4": 6.61, "B2GP-PLYP-D3(BJ)": 6.04, "CCSD(T)": 6.01}, "agreement": "They agree on its sign, and span 0.62 eV (10% of ωB97M-V's).", "of_which_eV": {"zero-point": -0.05, "spin–orbit": 0.0}}, {"dissociative ionisation": "e⁻ + TiF(NH3) → Ti(NH3)⁺ + F + 2 e⁻", "eV": {"ωB97M-V": 11.26, "PBE0-D3(BJ)": 11.33, "r²SCAN-D4": 11.54, "B2GP-PLYP-D3(BJ)": 11.34, "CCSD(T)": 11.47}, "agreement": "They agree on its sign, and span 0.28 eV (2% of ωB97M-V's).", "of_which_eV": {"zero-point": -0.02, "spin–orbit": 0.0}}, {"dissociative ionisation": "e⁻ + TiF(NH3) → Ti(NH3) + F⁺ + 2 e⁻", "eV": {"ωB97M-V": 23.42, "PBE0-D3(BJ)": 23.67, "r²SCAN-D4": 24.14, "B2GP-PLYP-D3(BJ)": 23.41, "CCSD(T)": 23.34}, "agreement": "They agree on its sign, and span 0.80 eV (3% of ωB97M-V's).", "of_which_eV": {"zero-point": -0.05, "spin–orbit": 0.0}}, {"dissociative attachment": "e⁻ + TiF(NH3) → Ti(NH3) + F⁻", "eV": {"ωB97M-V": 2.66, "PBE0-D3(BJ)": 3.02, "r²SCAN-D4": 3.33, "B2GP-PLYP-D3(BJ)": 2.69, "CCSD(T)": 2.67}, "of_which_eV": {"zero-point": -0.05, "spin–orbit": 0.0}}, {"ion pair": "e⁻ + TiF(NH3) → Ti(NH3)⁺ + F⁻ + e⁻", "eV": {"ωB97M-V": 7.93, "PBE0-D3(BJ)": 8.11, "r²SCAN-D4": 8.25, "B2GP-PLYP-D3(BJ)": 7.99, "CCSD(T)": 8.13}, "agreement": "They agree on its sign, and span 0.32 eV (4% of ωB97M-V's).", "of_which_eV": {"zero-point": -0.02, "spin–orbit": 0.0}}]}, {"parts": [{"species": "TiF", "name": "titanium monofluoride", "spins": {"TiF": "quartet", "TiF⁺": "triplet", "TiF⁻": "triplet"}, "in_ωB97M-V_eV": {"adiabatic ionisation energy": 6.82, "adiabatic electron affinity": 0.97}}, {"species": "NH3", "name": "ammonia", "spins": {"NH3": "singlet", "NH3⁺": "doublet"}, "in_ωB97M-V_eV": {"adiabatic ionisation energy": 10.12}, "notes": ["No form of NH3⁻ was found that holds its electron and lies less than 1 eV above NH3, in ωB97X-D3(BJ) and without zero-point energy."]}], "thresholds": [{"bond dissociation energy at 0 K": "TiF(NH3) → TiF + NH3", "eV": {"ωB97M-V": 0.87, "PBE0-D3(BJ)": 0.98, "r²SCAN-D4": 1.0, "B2GP-PLYP-D3(BJ)": 0.94, "CCSD(T)": 0.94}, "agreement": "They agree on its sign, and span 0.13 eV (15% of ωB97M-V's).", "of_which_eV": {"zero-point": -0.07, "spin–orbit": 0.0}}, {"dissociative ionisation": "e⁻ + TiF(NH3) → TiF⁺ + NH3 + 2 e⁻", "eV": {"ωB97M-V": 7.69, "PBE0-D3(BJ)": 7.98, "r²SCAN-D4": 8.14, "B2GP-PLYP-D3(BJ)": 7.83, "CCSD(T)": 7.87}, "agreement": "They agree on its sign, and span 0.45 eV (6% of ωB97M-V's).", "of_which_eV": {"zero-point": -0.07, "spin–orbit": 0.0}}, {"dissociative ionisation": "e⁻ + TiF(NH3) → TiF + NH3⁺ + 2 e⁻", "eV": {"ωB97M-V": 10.98, "PBE0-D3(BJ)": 10.99, "r²SCAN-D4": 10.94, "B2GP-PLYP-D3(BJ)": 10.99, "CCSD(T)": 11.08}, "agreement": "They agree on its sign, and span 0.14 eV (1% of ωB97M-V's).", "of_which_eV": {"zero-point": -0.12, "spin–orbit": 0.0}}, {"dissociative attachment": "e⁻ + TiF(NH3) → TiF⁻ + NH3", "eV": {"ωB97M-V": -0.1, "PBE0-D3(BJ)": 0.18, "r²SCAN-D4": 0.28, "B2GP-PLYP-D3(BJ)": 0.03, "CCSD(T)": -0.14}, "of_which_eV": {"zero-point": -0.08, "spin–orbit": 0.0}}, {"ion pair": "e⁻ + TiF(NH3) → TiF⁻ + NH3⁺ + e⁻", "eV": {"ωB97M-V": 10.02, "PBE0-D3(BJ)": 10.19, "r²SCAN-D4": 10.21, "B2GP-PLYP-D3(BJ)": 10.08, "CCSD(T)": 10.0}, "agreement": "They agree on its sign, and span 0.21 eV (2% of ωB97M-V's).", "of_which_eV": {"zero-point": -0.13, "spin–orbit": 0.0}}]}], "notes": ["In ωB97M-V the lowest dissociative ionisation here is e⁻ + TiF(NH3) → TiF⁺ + NH3 + 2 e⁻, at 7.69 eV. It's the lowest in the other methods too.", "In ωB97M-V the lowest dissociative attachment here is e⁻ + TiF(NH3) → TiF⁻ + NH3, at -0.10 eV. It's the lowest in the other methods too."]}, "structures": [{"species": "TiF(NH3)", "spin": "quartet", "⟨S²⟩_in_ωB97M-V": 3.75, "spins_relaxed": ["doublet", "quartet"], "electronic_energies_of_other_low_spins_over_this_one_eV": {"doublet": {"ωB97M-V": -0.09, "PBE0-D3(BJ)": 0.23, "r²SCAN-D4": 0.23, "B2GP-PLYP-D3(BJ)": 0.03}}, "starts_relaxed": {"by the learned potential": 82, "by DFT": 11}, "in_ωB97X-D3(BJ)": {"parts": [{"part": "Ti", "count": 1, "Hirshfeld_charge_e": 0.12, "Hirshfeld_spin": 2.86}, {"part": "F", "count": 1, "distances_Å": {"Ti–F": 1.85}, "Hirshfeld_charge_e": -0.36, "Hirshfeld_spin": 0.02}, {"part": "NH3", "count": 1, "distances_Å": {"Ti–N": 2.29}, "Hirshfeld_charge_e": 0.24, "Hirshfeld_spin": 0.11}], "angles_degrees": {"F–Ti–N": [179]}, "zero_point_energy_eV": 1.055, "harmonic_wavenumbers_cm⁻¹": "75 78 320 414 415 611 1194 1651 1651 3459 3574 3574", "atoms_Å": "Ti 0.000 0.000 0.000; F -0.075 -1.808 0.384; N 0.119 2.239 -0.467; H -0.803 2.636 -0.634; H 0.683 2.414 -1.296; H 0.539 2.753 0.304"}}, {"species": "TiF(NH3)⁺", "spin": "triplet", "⟨S²⟩_in_ωB97M-V": 2.0, "spins_relaxed": ["singlet", "triplet"], "electronic_energies_of_other_low_spins_over_this_one_eV": {"singlet": {"ωB97M-V": 0.29, "PBE0-D3(BJ)": 0.27, "r²SCAN-D4": 0.16, "B2GP-PLYP-D3(BJ)": 0.31, "note": "This is a mixture of spins (⟨S²⟩ is 0.99 in ωB97M-V), so the pure singlet's gap may differ much. It's probably about twice as large."}}, "starts_relaxed": {"by the learned potential": 40, "by DFT": 11}, "in_ωB97X-D3(BJ)": {"parts": [{"part": "Ti", "count": 1, "Hirshfeld_charge_e": 0.9, "Hirshfeld_spin": 1.93}, {"part": "F", "count": 1, "distances_Å": {"Ti–F": 1.778}, "Hirshfeld_charge_e": -0.26, "Hirshfeld_spin": 0.03}, {"part": "NH3", "count": 1, "distances_Å": {"Ti–N": 2.234}, "Hirshfeld_charge_e": 0.36, "Hirshfeld_spin": 0.05}], "angles_degrees": {"F–Ti–N": [109]}, "zero_point_energy_eV": 1.093, "harmonic_wavenumbers_cm⁻¹": "58i 66 400 604 617 716 1342 1664 1668 3462 3540 3554", "atoms_Å": "Ti 0.000 0.000 0.000; F -0.590 -1.117 1.252; N -0.319 2.105 0.675; H -1.313 2.304 0.788; H 0.052 2.871 0.114; H 0.088 2.223 1.603"}}, {"species": "TiF(NH3)⁻", "spin": "triplet", "⟨S²⟩_in_ωB97M-V": 2.13, "spins_relaxed": ["singlet", "triplet", "quintet"], "electronic_energies_of_other_low_spins_over_this_one_eV": {"singlet": {"ωB97M-V": 0.42, "PBE0-D3(BJ)": 0.43, "r²SCAN-D4": 0.41, "B2GP-PLYP-D3(BJ)": 0.38, "note": "This is a mixture of spins (⟨S²⟩ is 1.00 in ωB97M-V), so the pure singlet's gap may differ much. It's probably about twice as large."}}, "starts_relaxed": {"by the learned potential": 54, "by DFT": 13}, "in_ωB97X-D3(BJ)": {"parts": [{"part": "Ti", "count": 1, "Hirshfeld_charge_e": -0.46, "Hirshfeld_spin": 2.19}, {"part": "F", "count": 1, "distances_Å": {"Ti–F": 1.885}, "Hirshfeld_charge_e": -0.39, "Hirshfeld_spin": 0.02}, {"part": "NH3", "count": 1, "distances_Å": {"Ti–N": 2.246}, "Hirshfeld_charge_e": -0.15, "Hirshfeld_spin": -0.21}], "angles_degrees": {"F–Ti–N": [180]}, "zero_point_energy_eV": 1.016, "harmonic_wavenumbers_cm⁻¹": "81 83 343 398 399 557 1096 1599 1599 3326 3456 3457", "atoms_Å": "Ti 0.000 0.000 0.000; F -0.064 -1.842 0.394; N 0.089 2.194 -0.470; H -0.851 2.575 -0.607; H 0.628 2.358 -1.324; H 0.535 2.709 0.294"}}], "notes_on_the_results": {"doubts": ["The methods disagree on the spin of TiF(NH3): the doublet is lower in ωB97M-V, by up to 0.09 eV. The relaxed TiF(NH3) is taken as the quartet in every method.", "In the reference determinant of CCSD(T), TiF(NH3)⁻ is a mixture of spins (⟨S²⟩ is 2.34, against 2.00 for a pure triplet), which makes CCSD(T) and B2GP-PLYP-D3(BJ) less sure.", "In the reference determinant of CCSD(T), TiF(NH3)⁻ at the neutral's structure is a mixture of spins (⟨S²⟩ is 2.36, against 2.00 for a pure triplet), which makes CCSD(T) and B2GP-PLYP-D3(BJ) less sure."]}, "run_times": ["search over shapes, conformers and spins, with the learned potential OrbMol-v2, 2 runs (5 to 6 atoms): 28 to 31 s each on 4 vCPUs (AMD EPYC).", "ωB97X-D3(BJ) relaxations of a neutral species, with its vibrations, and its single points in four functionals and with spin–orbit coupling, and its ions at that structure, its Hartree–Fock orbitals and its dipole in small fields, in PySCF, 5 runs (1 to 6 atoms): 14 to 765 s each on 4 vCPUs (AMD EPYC).", "CCSD(T) in a quadruple-zeta basis, in PySCF, 6 runs (6 atoms): 187 to 458 s each on 8 vCPUs (AMD EPYC, Intel Xeon).", "search over the ions' shapes, conformers and spins, with the learned potential OrbMol-v2, 3 runs (4 to 6 atoms): 15 to 24 s each on 4 vCPUs (AMD EPYC).", "ωB97X-D3(BJ) relaxations of a cation, with its vibrations, and its single points in four functionals and with spin–orbit coupling, in PySCF, 5 runs (1 to 6 atoms): 10 to 643 s each on 4 vCPUs (AMD EPYC).", "ωB97X-D3(BJ) relaxations of an anion, with its vibrations, and its single points in four functionals and with spin–orbit coupling, in PySCF, 3 runs (1 to 6 atoms): 13 to 1,132 s each on 4 vCPUs (AMD EPYC).", "ωB97X-D3(BJ) relaxations of an anion, with a single point in ωB97M-V, in PySCF (6 atoms): 55 s on 4 vCPUs (AMD EPYC).", "CCSD(T) in a quadruple-zeta basis, in PySCF, 10 runs (1 to 5 atoms): 7 to 211 s each on 4 vCPUs (AMD EPYC, Intel Xeon).", "ωB97X-D3(BJ) relaxations of an anion, in PySCF, 2 runs (4 to 5 atoms): 21 to 478 s each on 4 vCPUs (AMD EPYC)."]}